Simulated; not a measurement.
{"formula": "NbSb2", "space_group": "I4/mcm", "property": "Bader charges", "method": {"name": "r²SCAN, with Bader's analysis of the density", "program": "our DFT code", "known_error": "In our tests on over 100 crystals, our DFT code's and VASP's mean charges of an element differed by 0.01 e in the median, and by about 0.3 e at most, in perchlorates, where our DFT code's match a calculation with all the electrons."}, "notes": ["A Bader charge is not an oxidation state: in a salt it's usually smaller, and in an alloy it also counts how the atoms share the space.", "Our own script averages the atoms' charges, and gives any maximum of the density on a bond between two like atoms of a non-metal or metalloid to those atoms.", "Electrons between the atoms, as in an electride, count as an atom's unless the density has a maximum there.", "The values leave out spin–orbit coupling."], "caution": "The crystal's structure or ground state is in some doubt; see the notes after the results.", "structure": {"cell": {"a": 6.72, "c": 5.903}, "sites": [["Nb", "4a", 0, 0, 0.25], ["Sb", "8h", 0.1516, 0.6516, 0]], "relaxed_in": "r²SCAN", "starting_structure": "a calculated one from the Alexandria database"}, "values": {"mean_charges_e": {"Nb": 0.82, "Sb": -0.41}, "mean_basin_volumes_Å3": {"Nb": 16.0, "Sb": 25.3}}, "ground_state": {"method": "r²SCAN", "program": "our DFT code", "energy_above_hull_meV_per_atom": 103, "magnetic_order": "none"}, "notes_on_the_results": {"notes": ["The remaining notes are on the crystal's structure and ground state.", "The crystal lies 103 meV per atom above another structure of this formula, a measured one (COD 2009932) in space group C2/m."]}, "run_times": {"this_property": ["Our DFT code, r²SCAN single point with Bader charges (6 atoms, 9×9×9 k-mesh): 28 s on 4 vCPUs (Intel Xeon)."]}}